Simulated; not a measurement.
{"formula": "Zr5CBi3", "space_group": "P6_3/mcm", "property": "orbital make-up of the electronic states", "method": {"name": "r²SCAN, with Löwdin's projections of the states", "program": "our DFT code", "known_error": "In our tests on 61 crystals, our DFT code and VASP agreed within 0.05 eV on a centre and 1 point on a share nine times in ten, but another choice of orbitals often changes a share by 10 to 60% of itself, and typically moves a centre by 0.1 eV, or by 0.3 for an early metal's d and 0.7 for a metal's p."}, "notes": ["Our DFT code projects the states on free atoms' orbitals, made orthogonal by Löwdin's method, and our own script averages over energy, so counts and shares are approximate.", "A shell's centre is the mean energy of the middle 80% of its filled states, over all its element's atoms, and its marks are the means around their 10% and 90% points. Its count includes its share of the bonds, so a formally empty shell has one too.", "Energies are from the Fermi level, and states are counted down to −17 eV. A shell may have gaps between its marks, so its centre is a mean and needn't be a level. Weight in a distant band can pull a mark far out, and the centre too.", "Densities of states are of both spins, and are converged to about 5%, except beside narrow peaks and in dips. Those at the Fermi level are averaged over about 0.1 eV, so beside a steep edge they take in its tail.", "The rest of the states lies in shells that aren't named, such as most elements' outer s, or in no orbital, as between the atoms. Most metals' empty p shells aren't projected on, so their neighbours' counts and shares take in part of that weight.", "These states are calculated without spin–orbit coupling, which would split Bi 6p."], "structure": {"cell": {"a": 8.609, "c": 5.949}, "sites": [["Zr", "4d", "1/3", "2/3", 0], ["Zr", "6g", 0.213, 0, 0.25], ["C", "2b", 0, 0, 0], ["Bi", "6g", 0.5966, 0, 0.25]], "relaxed_in": "r²SCAN", "starting_structure": "a calculated one from the Alexandria database"}, "values": {"filled_shells": {"Zr 4d": {"electrons_per_atom": 3.2, "centre_eV": -2.46, "lower_mark_eV": null, "upper_mark_eV": -0.4}, "C 2p": {"electrons_per_atom": 3.3, "centre_eV": -3.51, "lower_mark_eV": -5.0, "upper_mark_eV": -1.8}, "Bi 6s": {"electrons_per_atom": 1.6, "centre_eV": -12.09, "lower_mark_eV": -12.9, "upper_mark_eV": -9.7}, "Bi 6p": {"electrons_per_atom": 3.5, "centre_eV": -3.89, "lower_mark_eV": -5.6, "upper_mark_eV": -2.1}}, "states_at_the_fermi_level_per_eV_per_atom": 0.67, "mean_states_per_eV_per_atom_in_ranges_from_the_fermi_level": {"−1.5 to 0 eV": 0.48, "−0.3 to 0 eV": 0.48, "0 to 0.3 eV": 0.71, "0 to 1.5 eV": 0.68}, "shares_at_the_fermi_level_percent": {"Zr 4d": 80, "Bi 6p": 7, "C 2p": 3, "Bi 6s": 2, "the rest": 7}, "states_at_the_fermi_level_per_eV_per_atom_of_its_element": {"Zr 4d": 0.97, "C 2p": 0.18, "Bi 6s": 0.046, "Bi 6p": 0.14}}, "ground_state": {"method": "r²SCAN", "program": "our DFT code", "energy_above_hull_meV_per_atom": 28, "magnetic_order": "none"}, "notes_on_the_results": {"notes": ["Part of Zr 4d lies far down, among the s bands, which pull its lower mark down to −6.7 eV, so that isn't given as a value.", "Within 1.5 eV of the Fermi level the density of states, per eV and atom and averaged over about 0.1 eV, is highest (0.97) at the upper end of that range. Within 1.5 eV of the Fermi level it is lowest (0.33) at −1.30 eV."]}, "run_times": {"this_property": ["Our DFT code, r²SCAN single point with density of states (18 atoms, 150 k-points, 891-point k-mesh for the density of states): 57 s on 16 vCPUs (Intel Xeon)."]}}